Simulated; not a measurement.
{"formula": "BaSrMgSn", "space_group": "F-43m", "property": "orbital make-up of the electronic states", "method": {"name": "r²SCAN, with Löwdin's projections of the states", "program": "our DFT code", "known_error": "In our tests on 61 crystals, our DFT code and VASP agreed within 0.05 eV on a centre and 1 point on a share nine times in ten, but another choice of orbitals often changes a share by 10 to 60% of itself, and typically moves a centre by 0.1 eV, or by 0.3 for an early metal's d and 0.7 for a metal's p."}, "notes": ["Our DFT code projects the states on free atoms' orbitals, made orthogonal by Löwdin's method, and our own script averages over energy, so counts and shares are approximate.", "A shell's centre is the mean energy of the middle 80% of its filled states, over all its element's atoms, and its marks are the means around their 10% and 90% points. Its count includes its share of the bonds, so a formally empty shell has one too.", "Energies are from the Fermi level, and states are counted down to −17 eV. A shell may have gaps between its marks, so its centre is a mean and needn't be a level. Weight in a distant band can pull a mark far out, and the centre too.", "Densities of states are of both spins, and are converged to about 5%, except beside narrow peaks and in dips. Those at the Fermi level are averaged over about 0.1 eV, so beside a steep edge they take in its tail.", "The rest of the states lies in shells that aren't named, such as most elements' outer s, or in no orbital, as between the atoms. Most metals' empty p shells aren't projected on, so their neighbours' counts and shares take in part of that weight.", "The empty d shells of Ba and Sr are projected on for the shares, and not for the counts.", "The d shells of Ba and Sr are wide enough to take in part of the neighbours' states, so their weight at the Fermi level can be too high.", "These states are calculated without spin–orbit coupling, which would split Ba 5p and Sn 5p."], "values": {"filled_shells": {"Ba 5p": {"electrons_per_atom": 6.0, "centre_eV": -14.24, "lower_mark_eV": -14.3, "upper_mark_eV": -14.2}, "Sn 5s": {"electrons_per_atom": 1.8, "centre_eV": -6.99, "lower_mark_eV": -7.2, "upper_mark_eV": -5.8}, "Sn 5p": {"electrons_per_atom": 4.1, "centre_eV": -1.58, "lower_mark_eV": -3.0, "upper_mark_eV": -0.9}}, "states_at_the_fermi_level_per_eV_per_atom": 0.22, "mean_states_per_eV_per_atom_in_ranges_from_the_fermi_level": {"−1.5 to 0 eV": 0.56, "−0.3 to 0 eV": 0.15, "0 to 0.3 eV": 0.61, "0 to 1.5 eV": 0.77}, "shares_at_the_fermi_level_percent": {"Ba 5d": 35, "Sr 4d": 26, "Sn 5p": 12, "Sn 5s": 4, "the rest": 23}, "states_at_the_fermi_level_per_eV_per_atom_of_its_element": {"Ba 5d": 0.3, "Sr 4d": 0.23, "Sn 5s": 0.038, "Sn 5p": 0.11}}, "structure": {"cell": {"a": 8.346}, "sites": [["Ba", "4a", 0, 0, 0], ["Sr", "4b", 0.5, 0.5, 0.5], ["Mg", "4c", 0.25, 0.25, 0.25], ["Sn", "4d", 0.75, 0.75, 0.75]], "relaxed_in": "r²SCAN", "starting_structure": "a calculated one from the Alexandria database"}, "ground_state": {"method": "r²SCAN", "program": "our DFT code", "energy_above_hull_meV_per_atom": 147, "magnetic_order": "none"}, "notes_on_the_results": {"notes": ["Within 1.5 eV of the Fermi level the density of states, per eV and atom and averaged over about 0.1 eV, is highest (1.26) at the upper end of that range. Within 1.5 eV of the Fermi level it is lowest (0.13) at −0.05 eV."]}, "run_times": {"this_property": ["Our DFT code, r²SCAN single point with density of states, 2 runs (4 atoms, 8×8×8 k-mesh, 14×14×14 k-mesh for the density of states): 14 to 25 s each on 4 vCPUs (AMD EPYC).", "Of these, the runs added for the analysis of the shells (methods run: r²SCAN) used 56 vCPU-seconds.", "Of these, the runs added for the analysis of the Fermi level (methods run: r²SCAN) used 1.7 vCPU-minutes.", "A calculation may also rest on runs that weren't added for it."]}}